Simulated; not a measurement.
{"formula": "CaZrSiO5", "space_group": "C2/c", "property": "lattice thermal conductivity", "of": {"temperature_K": 300}, "method": {"name": "harmonic phonons by finite displacements in r²SCAN", "program": "Our DFT code for the forces and phonopy 4.13 for the interpolation, with our own scripts for the force constants and sums", "known_error": "In our tests of r²SCAN, 11 of 136 crystals with a measured structure had an imaginary mode, and in 7 crystals whose lowest mode was at 20i to 73i cm⁻¹, VASP's lay within 9 cm⁻¹ of it."}, "notes": ["Wavevectors q are in the reciprocal axes of the conventional cell. After ≡ comes the shortest equivalent one.", "The remaining notes are on the crystal's structure and ground state.", "The gap in r²SCAN is typically 20 to 30% too narrow, by our tests."], "caution": "Some of these results are doubtful; see the notes after them.", "values": {"conductivity_W_per_m_K": null}, "structure": {"cell": {"a": 6.745, "b": 8.947, "c": 7.383, "beta": 113.17}, "sites": [["Ca", "4e", 0, 0.3353, 0.25], ["Zr", "4a", 0, 0, 0], ["Si", "4e", 0, 0.6792, 0.25], ["O", "4e", 0, 0.0881, 0.25], ["O", "8f", 0.1081, 0.2147, 0.6318], ["O", "8f", 0.1734, 0.4343, 0.9072]], "relaxed_in": "r²SCAN", "starting_structure": "a calculated one from the Alexandria database"}, "ground_state": {"method": "r²SCAN", "program": "our DFT code", "energy_above_hull_meV_per_atom": 21, "magnetic_order": "none"}, "notes_on_the_results": {"notes": ["No conductivity was calculated, since the Boltzmann equation needs every phonon to be real.", "There are imaginary modes at 6 of the 6 wavevectors that were calculated. The lowest calculated mode is 73i cm⁻¹ at the zone-boundary point q = (1, 0, 0) ≡ (0, 1, 0). It has 79% of its kinetic energy on Ca and 12% on O, and moves the atoms mostly along c. Ca moves furthest. So the crystal would distort at 0 K, unless zero-point motion prevents it. Heat can make such a structure stable, which harmonic phonons can't show."]}, "run_times": {"this_property": ["Our DFT code, r²SCAN single point, 31 runs (16 atoms, 4×4×4 k-mesh): 13 to 20 s each on 4 vCPUs (AMD EPYC), summing to 8.6 min.", "Our DFT code, r²SCAN single point, 92 runs (32 atoms, 32 k-points): 10 to 20 s each on 16 vCPUs, summing to 20 min.", "Our DFT code, r²SCAN DFPT permittivity and Born charges with their ground state (16 atoms, 45 k-points, further k-points of its own for the field's response): 11 s on 16 vCPUs (AMD EPYC).", "phonopy, phonon spectrum and thermal properties from given force constants (16 atoms): 5 s on 4 vCPUs (AMD EPYC).", "phonopy, phonon density of states from given force constants (16 atoms): 2 s on 4 vCPUs (AMD EPYC).", "Together these used 5.9 vCPU-hours."]}}